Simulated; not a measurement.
{"series": "Knocking atoms off a monolayer of MoS₂, then modified (S replaced by O: 1 in the cell, or 0.7 per nm²), along the normal", "what_changes": "the kicked atoms", "about": "These values are gathered from the members' own records, and the series may have further members that aren't given here. A pair of members is compared in the methods that have both. The methods disagree on it if two put it in opposite orders, each by more than any stated margin, and it's otherwise too close to tell if one is within that margin. Signs are counted likewise. A percentage is null where the mean size is within the margin. Agreement between methods doesn't show that they're right.", "quantities": [{"quantity": "the least kick that takes it off, in eV", "methods_and_checks": ["Molecular dynamics in r²SCAN in VASP, on few k-points, with each threshold found to within 3%. Where surfaces are compared, each has one site, chosen for its few bonds to the host, and beside a foreign atom if any is. It needn't be the easiest site. A group's atoms all get the same velocity, and the threshold for a recoil of just one of them could be quite different. A sample was searched again in other functionals. Three thresholds in r²SCAN were checked against electron-beam damage. A threshold's largest part is the energy to free an atom, which was checked by 24 elements' cohesive energies, without zero-point or spin–orbit terms. In r²SCAN those are a mean of 0.36 eV (6%) off, and the differences between elements 0.51 eV (25%), of which 94% have the right sign. The three thresholds meet the marks that were set beforehand, and those differences miss theirs, of 20%. Neither check has a surface of this sort, so it's unchecked."], "members": [{"member": "Mo from atom 19, with 6 bonds to O and S", "note": "It probably has to squeeze past another atom.", "r²SCAN": 21.8}, {"member": "MoO from atom 19, with 7 bonds to Mo and S", "note": "It probably has to squeeze past another atom.", "r²SCAN": 18.7}, {"member": "O from atom 47, with 3 bonds to Mo", "note": "Its own record lists doubts.", "r²SCAN": 7.27}]}, {"quantity": "the frozen removal energy, in eV", "methods_and_checks": ["In VASP, on few k-points. The energy to take the kicked atoms far away with every atom frozen, theirs and the slab's, as single points on the r²SCAN structure. The slab and the free atoms are each neutral, and each the lowest that a few starting spins led to. The other methods start from r²SCAN's electronic states, and only rVV10 has long-range dispersion. Nothing relaxes, so it's more than a desorption energy. It can't be measured."], "members": [{"member": "Mo from atom 19, with 6 bonds to O and S", "r²SCAN": 13.77, "r²SCAN+rVV10": 14.1, "PBEsol": 15.27, "RPBE": 13.09, "HSE06": 13.95}, {"member": "MoO from atom 19, with 7 bonds to Mo and S", "r²SCAN": 15.27, "r²SCAN+rVV10": 15.71, "PBEsol": 16.56, "RPBE": 13.9, "HSE06": 15.18}, {"member": "O from atom 47, with 3 bonds to Mo", "note": "Its own record lists doubts.", "r²SCAN": 7.03, "r²SCAN+rVV10": 7.15, "PBEsol": 7.63, "RPBE": 6.49, "HSE06": 6.64}], "agreement": {"margin": 0.1, "all methods": {"on_each_member's_sign": {"agree": 3, "disagree": 0}, "on_each_pair's_order": {"agree": 3, "disagree": 0}}, "r²SCAN+rVV10 against r²SCAN": {"on_each_member's_sign": {"agree": 3, "disagree": 0}, "on_each_pair's_order": {"agree": 3, "disagree": 0}, "mean_difference": 0.297, "mean_absolute_difference_as_percent_of_the_mean_size": 2.5, "mean_absolute_difference_in_changes_between_members_as_percent_of_their_mean_size": 3.9}, "PBEsol against r²SCAN": {"on_each_member's_sign": {"agree": 3, "disagree": 0}, "on_each_pair's_order": {"agree": 3, "disagree": 0}, "mean_difference": 1.13, "mean_absolute_difference_as_percent_of_the_mean_size": 9.4, "mean_absolute_difference_in_changes_between_members_as_percent_of_their_mean_size": 10.9}, "RPBE against r²SCAN": {"on_each_member's_sign": {"agree": 3, "disagree": 0}, "on_each_pair's_order": {"agree": 3, "disagree": 0}, "mean_difference": -0.863, "mean_absolute_difference_as_percent_of_the_mean_size": 7.2, "mean_absolute_difference_in_changes_between_members_as_percent_of_their_mean_size": 10.1}, "HSE06 against r²SCAN": {"on_each_member's_sign": {"agree": 3, "disagree": 0}, "on_each_pair's_order": {"agree": 3, "disagree": 0}, "mean_difference": -0.1, "mean_absolute_difference_as_percent_of_the_mean_size": 1.8, "mean_absolute_difference_in_changes_between_members_as_percent_of_their_mean_size": 6.9}}}]}